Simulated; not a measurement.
{"formula": "TaCuZn", "space_group": "I4mm", "property": "Bader charges", "method": {"name": "r²SCAN, with Bader's analysis of the density", "program": "our DFT code", "known_error": "In our tests on over 100 crystals, our DFT code's and VASP's mean charges of an element differed by 0.01 e in the median, and by about 0.3 e at most, in perchlorates, where our DFT code's match a calculation with all the electrons."}, "notes": ["A Bader charge is not an oxidation state: in a salt it's usually smaller, and in an alloy it also counts how the atoms share the space.", "Our own script averages the atoms' charges, and gives any maximum of the density on a bond between two like atoms of a non-metal or metalloid to those atoms.", "Electrons between the atoms, as in an electride, count as an atom's unless the density has a maximum there.", "The values leave out spin–orbit coupling."], "values": {"mean_charges_e": {"Ta": 0.65, "Cu": -0.46, "Zn": -0.19}, "mean_basin_volumes_Å3": {"Ta": 15.9, "Cu": 13.5, "Zn": 13.5}}, "structure": {"cell": {"a": 2.812, "c": 10.858}, "sites": [["Ta", "2a", 0, 0, 0], ["Cu", "2a", 0, 0, 0.3261], ["Zn", "2a", 0, 0, 0.6823]], "relaxed_in": "r²SCAN", "starting_structure": "a calculated one from the Alexandria database"}, "ground_state": {"method": "r²SCAN", "program": "our DFT code", "energy_above_hull_meV_per_atom": 75, "magnetic_order": "none"}, "run_times": {"this_property": ["Our DFT code, r²SCAN single point with Bader charges (3 atoms, 6,561 k-points): 37 s on 4 vCPUs (Intel Xeon)."]}}